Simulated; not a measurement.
{"formula": "CsI4", "space_group": "P2_1/c", "property": "orbital make-up of the electronic states", "method": {"name": "r²SCAN+rVV10, with Löwdin's projections of the states", "program": "our DFT code", "known_error": "In our tests on 61 crystals, our DFT code and VASP agreed within 0.05 eV on a centre and 1 point on a share nine times in ten, but another choice of orbitals often changes a share by 10 to 60% of itself, and typically moves a centre by 0.1 eV, or by 0.3 for an early metal's d and 0.7 for a metal's p."}, "notes": ["Our DFT code projects the states on free atoms' orbitals, made orthogonal by Löwdin's method, and our own script averages over energy, so counts and shares are approximate.", "A shell's centre is the mean energy of the middle 80% of its filled states, over all its element's atoms, and its marks are the means around their 10% and 90% points. Its count includes its share of the bonds, so a formally empty shell has one too.", "Energies are from the valence-band top, and states are counted down to −17 eV. A shell may have gaps between its marks, so its centre is a mean and needn't be a level. Weight in a distant band can pull a mark far out, and the centre too.", "The shares of the highest filled and the lowest empty state are means over any states that are degenerate with them. Those within 0.3 eV can differ, since a flatter band nearby can outweigh that state.", "The rest of the states lies in shells that aren't named, such as most elements' outer s, or in no orbital, as between the atoms. Most metals' empty p shells aren't projected on, so their neighbours' counts and shares take in part of that weight.", "The empty d shell of Cs isn't projected on, so the other atoms' shares take in part of that weight.", "These states are calculated without spin–orbit coupling, which would split Cs 5p and I 5p.", "The remaining notes are on the crystal's structure and ground state.", "The gap of a halide in r²SCAN+rVV10 is typically 25 to 35% too narrow, by our tests.", "With spin–orbit coupling a gap in r²SCAN+rVV10 is usually too narrow, so it needn't be nearer the real one than the gap without."], "caution": "The crystal's structure or ground state is in some doubt; see the notes after the results.", "values": {"filled_shells": {"Cs 5p": {"electrons_per_atom": 6.0, "centre_eV": -7.44, "lower_mark_eV": -7.5, "upper_mark_eV": -7.4}, "I 5p": {"electrons_per_atom": 5.2, "centre_eV": -1.6, "lower_mark_eV": -3.9, "upper_mark_eV": -0.3}}, "shares_within_0.3_eV_of_the_valence_band_top_percent": {"I 5p": 98, "the rest": 2}, "shares_within_0.3_eV_of_the_conduction_band_bottom_percent": {"I 5p": 94, "the rest": 6}, "shares_of_the_highest_filled_state_percent": {"I 5p": 98, "the rest": 2}, "shares_of_the_lowest_empty_state_percent": {"I 5p": 93, "the rest": 7}}, "structure": {"cell": {"a": 10.138, "b": 8.904, "c": 11.125, "beta": 114.7}, "sites": [["Cs", "4e", 0.2244, 0.125, 0.3103], ["I", "4e", 0.0487, 0.6459, 0.9936], ["I", "4e", 0.172, 0.5175, 0.4547], ["I", "4e", 0.3815, 0.7097, 0.3928], ["I", "4e", 0.4409, 0.0963, 0.6833]], "relaxed_in": "r²SCAN+rVV10", "starting_structure": "a calculated one from the Materials Project"}, "ground_state": {"method": "r²SCAN+rVV10", "program": "our DFT code", "energy_above_hull_meV_per_atom": 0, "magnetic_order": "none"}, "notes_on_the_results": {"notes": ["The highest energy at which Cs 5p holds most of the states is −7.38 eV, and the next band begins 3.15 eV above that.", "The remaining notes are on the crystal's structure and ground state.", "The ground state's band edges weren't searched for again with spin–orbit coupling, so its gap with that may be too wide."]}, "run_times": {"this_property": ["Our DFT code, r²SCAN+rVV10 single point with density of states (20 atoms, 3×3×3 k-mesh, 252-point k-mesh for the density of states): 2.0 min on 16 vCPUs (AMD EPYC)."]}}